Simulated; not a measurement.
{"formula": "Co2AlO4", "space_group": "Imma", "property": "dielectric response", "method": {"name": "r²SCAN+U (U = 2.3 eV on Co) finite displacements for the vibrations and the Born charges, by forces and Berry phases, and HSE06 perturbation theory for the electronic permittivity, at 0 K, in its magnetic order and averaged over that order's domains", "program": "dft", "known_error": "In our tests of this method on magnetic insulators in which HSE06 gave a value, most of them with a U, the electronic permittivity was typically 5% from the measured one (12 crystals, whose mean errors reached 10%), and the static one typically 7% (15, many measured at room temperature, whose mean errors reached 21%)."}, "notes": ["Perturbation theory here doesn't take r²SCAN with spin, so the electronic permittivity is HSE06's, on the same structure.", "The indices and the reflectance, at normal incidence, hold well below the gap and above the vibrations, and the polarisability is by Clausius and Mossotti's relation. A single permittivity is a mean over directions, and the single index and the reflectance follow from the mean electronic permittivity. The principal indices are listed lowest first, and the birefringence is their spread.", "Tensors have x along a and y in the plane of a and b, and a Born tensor is that of the atom at its site's listed position, with a row for each direction of the field. An element's sites are numbered in the structure's order.", "The listed frequencies are harmonic, at Γ and transverse, with each degenerate set given once. Stability away from Γ wasn't calculated.", "The remaining notes are on the crystal's structure and ground state.", "In our tests on oxides, the gap in r²SCAN with a U missed measured ones by 0.5 eV on average, and was about as often too wide as too narrow.", "r²SCAN+U can choose the wrong magnetic order, or give one to a crystal that really has none."], "structure": {"cell": {"a": 5.706, "b": 5.75, "c": 8.087}, "sites": [["Co", "4a", 0, 0, 0], ["Co", "4e", 0, 0.25, 0.6271], ["Al", "4c", 0.25, 0.25, 0.25], ["O", "8h", 0, 0.0308, 0.2379], ["O", "8i", 0.2238, 0.25, 0.0157]], "relaxed_in": "r²SCAN+U (U = 2.3 eV on Co)", "starting_structure": "a calculated one from the Materials Project"}, "values": {"static_permittivity": 8.83, "electronic_permittivity": 4.53, "ionic_permittivity": 4.31, "refractive_index": 2.13, "principal_refractive_indices": [2.083, 2.114, 2.184], "birefringence": 0.101, "reflectance_below_the_gap": 0.13, "electronic_polarisability_Å3_per_formula_unit": 8.56, "static_permittivity_tensor": [[8.28, 0, 0], [0, 9.64, 0], [0, 0, 8.58]], "electronic_permittivity_tensor": [[4.34, 0, 0], [0, 4.77, 0], [0, 0, 4.47]], "born_charges_e": [{"site": "Co1", "mean": 2.3, "tensor": [[1.72, 0, 0], [0, 3.03, 0.52], [0, 0.37, 2.14]]}, {"site": "Co2", "mean": 2.26, "tensor": [[2.43, 0, 0], [0, 2.07, 0], [0, 0, 2.27]]}, {"site": "Al", "mean": 3.0, "tensor": [[3.03, 0, 0.8], [0, 2.98, 0], [1.03, 0, 2.98]]}, {"site": "O1", "mean": -1.91, "tensor": [[-1.55, 0, 0], [0, -1.92, 0.04], [0, 0.11, -2.26]]}, {"site": "O2", "mean": -1.86, "tensor": [[-2.04, 0, 0.06], [0, -2.12, 0], [0.04, 0, -1.43]]}], "infrared_active_frequencies_cm-1": [219, 226, 228, 242, 260, 368, 444, 455, 462, 480, 502, 529, 538, 548, 558, 583, 643, 663, 675, 743], "permittivity_that_each_adds": [0.33, 0.19, 0.2, 0.03, 0.02, 0.1, 0.18, 0.06, 0.01, 0.48, 0.16, 0.73, 0.48, 0.65, 0.04, 0.02, 0.29, 0.21, 0.1, 0.0], "other_optical_frequencies_cm-1": [201, 203, 204, 250, 370, 378, 391, 404, 453, 474, 500, 502, 528, 537, 571, 627, 633, 648, 748], "highest_polar_longitudinal_frequency_cm-1": 764}, "ground_state": {"method": "r²SCAN+U", "program": "dft", "energy_above_hull_meV_per_atom": 0, "magnetic_order": "antiferromagnetic"}, "notes_on_the_results": {"notes": ["Of the 4.31 that the ions add to the mean permittivity, 0.73 comes from the vibration at 529 cm⁻¹ (kinetic energy 65% O, 20% Al and 15% Co), 0.65 from that at 548 cm⁻¹ (65% O, 19% Co and 16% Al) and 0.48 from that at 538 cm⁻¹ (73% O and 26% Co). The lowest vibration that adds 0.1 or more is at 219 cm⁻¹ (84% Co and 15% O), and adds 0.33. The polar vibrations' mean frequency, weighted by what each adds and taken over inverse squares, is 391 cm⁻¹.", "The lowest optical vibration's kinetic energy is 93% Co, and the highest one's 100% O.", "The structure's symmetry forbids piezoelectricity.", "For comparison, the crystal was relaxed again and calculated wholly in PBEsol, with a U of 3.32 eV on Co. Its volume there is 0.8% smaller. Its gap on the k-mesh is then 1.90 eV. That gives a mean electronic permittivity of 5.72 and a static one of 10.0, with the lowest vibration at 196 cm⁻¹. That relaxation, and any run in PBEsol with phonons or Berry phases, count in this record's times, but not in its values."]}, "run_times": {"this_property": ["r²SCAN+U finite-difference Γ-point phonons with their ground state (28 atoms, 64 k-points, spin-polarised): 34 min on 16 vCPUs (AMD EPYC).", "r²SCAN+U single point with Berry-phase polarisation, 26 runs (28 atoms, 5×5×5 k-mesh, spin-polarised): 31 s to 2.6 min each on 16 vCPUs, summing to 43 min.", "HSE06 single point (28 atoms, 18 k-points, spin-polarised): 5.0 min on 16 vCPUs (AMD EPYC).", "HSE06 DFPT permittivity and Born charges with their ground state (28 atoms, 18 k-points, further k-points of its own for the field's response, spin-polarised): 3.8 min on 32 vCPUs (AMD EPYC).", "PBEsol+U single point, 2 runs (28 atoms, 32 k-points, spin-polarised): 22 to 27 s each on 4 vCPUs (AMD EPYC).", "PBEsol+U single point (28 atoms, 160 k-points, spin-polarised): 24 s on 16 vCPUs (AMD EPYC).", "PBEsol+U search for the lowest filling of the orbitals (28 atoms, 15 k-points, spin-polarised, light settings): 3.5 min on 4 vCPUs (AMD EPYC).", "PBEsol+U relaxation (28 atoms, 32 k-points, spin-polarised, 6 steps): 13 s on 16 vCPUs (AMD EPYC).", "PBEsol+U single point with band energies, 2 runs (28 atoms, 160 k-points, spin-polarised): 19 s (bands at 15 k-points) and 31 s (bands at 91 k-points) on 16 vCPUs (AMD EPYC).", "PBEsol+U DFPT Γ-point phonons, permittivity and Born charges with their ground state (28 atoms, 64 k-points, further k-points of its own for the field's response, spin-polarised): 3.3 min on 16 vCPUs (AMD EPYC).", "Together these used 25 vCPU-hours."]}}